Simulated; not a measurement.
{"formula": "Cd4Al6MoO16", "space_group": "I-43m", "property": "point defect", "of": {"defect": "O vacancy", "site": ["O", "24g", 0.1444, 0.1444, 0.5658]}, "method": {"name": "HSE06 supercell at one k-point, with the atoms held where r²SCAN left them after a search in PBEsol, and corrected for its size", "program": "VASP 6.6.1, with our DFT code for the band gap and the permittivities, and pydefect 0.10.1 for the correction", "known_error": "Seven anion vacancies' levels were 0.5 eV from measured ones on average."}, "notes": ["Only the nearest neighbours are listed, so longer bonds may be left out.", "The remaining notes are on the crystal's structure and ground state.", "In a wide-gap oxide of Ti, V, Nb, Ta, Mo or W, the gap in r²SCAN is typically 0 to 15% below the measured edge of absorption, by our tests."], "caution": "Some of these results are doubtful; see the notes after them.", "values": {"host_band_gap_eV": 4.75, "stable_charges": [2, 1, 0], "further_charges_may_be_stable": true, "transition_levels": [{"charges": "+2/+1", "above_valence_band_eV": 3.06, "below_conduction_band_eV": 1.69}, {"charges": "+1/0", "above_valence_band_eV": 3.24, "below_conduction_band_eV": 1.5}]}, "structure": {"cell": {"a": 9.209}, "sites": [["Cd", "8c", 0.2504, 0.2504, 0.2504], ["Al", "12d", 0.25, 0.5, 0], ["Mo", "2a", 0, 0, 0], ["O", "8c", 0.1105, 0.1105, 0.1105], ["O", "24g", 0.1444, 0.1444, 0.5658]], "relaxed_in": "r²SCAN", "starting_structure": "a calculated one from the Materials Cloud three-dimensional crystals database, as copied in the data set Massive Atomic Diversity"}, "ground_state": {"method": "r²SCAN", "program": "our DFT code", "energy_above_hull_meV_per_atom": 39, "magnetic_order": "none"}, "notes_on_the_results": {"notes": ["Charges from +2 to 0 were calculated, in a supercell of 108 atoms whose images lie 13.0 Å apart. There, at one mean-value k-point, away from Γ, VASP relaxed nine defect structures with PBEsol, and then, with r²SCAN, the best at each charge that the defect held. A relaxation stops, often at its first step in the second functional, once it is predicted to gain under 4 meV more in the first or 8 meV in the second, and that gain is counted. One that runs out of steps may have up to 50 meV left. The size correction (after Kumagai and Oba) uses a static permittivity of 6.6. Of two sites it is on the one that is lowest at a charge of +2, by 0.72 eV in PBEsol. Its other charges were started only there, and on another site its levels may differ.", "VASP then ran HSE06 on three of the defect's structures and on the perfect cell, with the atoms held. Those are the states that were stable in r²SCAN or might become so, and the hybrid hasn't tested any other charge. The valence-band top is the perfect cell's highest level, moved by r²SCAN's step from its k-point to the true top, and the gap of 4.7 eV is HSE06's by our DFT code.", "As the Fermi level rises through the gap, the defect's charge goes from +2 to +1, then 0. (+2/+1) lies 3.06 eV above the valence-band top and 1.69 eV below the conduction-band bottom. (+1/0) lies 3.24 eV above the valence-band top and 1.50 eV below the conduction-band bottom. No negative state was found to be stable in the gap.", "Counting from the valence-band top, the study from r²SCAN's energies, in the same gap, has (+2/+1) at 2.90 eV; (+1/0) at 3.19 eV.", "At a charge of +2, one O atom nearby moves 1.2 Å towards the site, and then has 1 Al at 1.82 Å and 1 Mo at 1.82 Å, while 5 other O atoms move 0.7 to 1.0 Å. At a charge of +1, with one unpaired electron and 36% of the atoms' spin on one Cd, one O atom nearby moves 1.2 Å towards the site, and then has 1 Al at 1.83 Å and 1 Mo at 1.83 Å, while 5 other O atoms move 0.7 to 1.0 Å. At a charge of 0, one O atom nearby moves 1.2 Å, and then has 1 Mo at 1.78 Å, while 6 other O atoms move 0.6 to 1.1 Å.", "No run was made at a negative charge, since the search stops where PBEsol shows no level of the defect's own for more electrons, so such a state isn't ruled out.", "The charge +1 is stable by only 0.09 eV, which is within this method's error, so it may not be stable at all. In such a compound of Mo, HSE06's gap may be too wide as well as too narrow, and the levels' depths err with it."]}, "run_times": {"this_property": ["Our DFT code, r²SCAN single point (27 atoms, 3×3×3 k-mesh): 12 s on 4 vCPUs (AMD EPYC).", "Our DFT code, HSE06 single point with band energies (27 atoms, 3×3×3 k-mesh, bands at 1 k-point): 55 s on 16 vCPUs (AMD EPYC).", "Our DFT code, r²SCAN single point with band energies (27 atoms, 4×4×4 k-mesh, bands at 4 k-points): 16 s on 4 vCPUs (AMD EPYC).", "Our DFT code, r²SCAN DFPT Γ-point phonons, permittivity and Born charges with their ground state (27 atoms, 3×3×3 k-mesh, further k-points of its own for the field's response): 53 s on 16 vCPUs (AMD EPYC).", "pydefect, finite-size charge corrections, 9 runs: 2 to 3 s each on 4 vCPUs (AMD EPYC), summing to 23 s.", "Its runs, timed or not, include those on the perfect crystal, and the semilocal search for the defect's structures."]}}